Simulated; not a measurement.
{"material": "HfRh₃ on Ga₂AsSb(110)", "family": "metallic compounds on III–V and II–VI semiconductors", "design": {"semiconductor": "Ga2AsSb", "face": "(110)", "contact": "HfRh3"}, "name": "HfRh₃ on Ga₂AsSb(110)", "semiconductor": "Ga2AsSb", "semiconductor_face": "(110)", "contact": "HfRh3", "contact_structure": "relaxed from COD 1537856", "contact_space_group": "Pm-3m", "spin": "none, so any magnetic order is left out", "terminating_element": null, "segregated_element": null, "method": "Periodic cells of alternating semiconductor and contact, each with two interfaces and its own orientation of the contact, which takes the strain. The learned potential PET-MAD chose each cell's endings and arrangement. Our DFT code then relaxed all but the semiconductor's middle in r²SCAN (PAW, 480 eV). A barrier joins r²SCAN's Fermi level to the bulk's HSE06 band edges through the electrostatic potential in that middle, with spin–orbit coupling in the valence edge. It and the interface energy are means of the cell's two interfaces. The interface energy is against the bulk semiconductor and the strained contact, whose strain energy is the learned potential's, at the chemical potentials given, which are in the middle of any range that is left free, and against the pure element for any added atoms. That with no reservoir has each cell at the potentials that favour it least, of those that the two crystals allow with the difference between the two mixed elements held as given. A relaxation has settled once its forces are under 0.12 eV/Å and the next step promises under 0.03 eV, or once they are under 0.35 eV/Å and two steps have gained under 0.03 eV.", "check_against_measurements": {"summary": "This method failed its comparison with measurements on such contacts. Against 47 published barriers of cleanly laid contacts on III–V crystals, nearly all pure metals and two on an antimony-covered face, it was 0.30 eV off (root mean square), and 0.19 eV too low on average. The difference between two contacts on one crystal was 0.22 eV off, which is worse than the 0.17 eV of predicting none, though the difference between two semiconductors under one metal did beat that. These compounds, the ordered alloys and interface energies are unchecked. So these values are this method's, and aren't known to be a real contact's.", "properties": {}}, "notes": ["arsenic's chemical potential is against its layers as r²SCAN relaxed them, which lie much further apart than in grey arsenic", "every interface is clean and at 0 K; the search lets the outer 3 to 4 Å of each crystal mix, which for a reactive metal can take up most or all of the contact, as that may be only 11 Å thick", "the search is short and can miss the lowest arrangement, and the barriers have no image lowering or band bending", "the k-mesh is shifted to leave out the zone's centre, so states at a band's very edge aren't sampled; a negative barrier means that the Fermi level lies in the band, and its size is rough", "VASP supplied the band edges' small steps from the k-mesh to the true extrema, and the spin–orbit shift", "the two mixed elements' chemical potentials differ as the energies of formation of GaAs and GaSb do, or as nearly as the contact allows", "Ga₂AsSb is an ordered crystal, which stands for the alloy with equal parts", "a parent compound's calculated gap is 0.2 to 0.4 eV too narrow, so this crystal's is probably narrower than the real alloy's"], "caution": "Some of these results are doubtful; see the notes after them.", "electron_barrier_eV": 0.13, "hole_barrier_eV": 0.28, "hse06_band_gap_eV": 0.41, "interface_energy_J_per_m2": 0.29, "interface_energy_with_no_reservoir_J_per_m2": 0.47, "values_are": "means over the cells", "cells_without_a_result": 0, "barrier_standard_error_eV": 0.1, "barrier_standard_error_is": "from these cells' scatter", "chemical_potentials_against_the_elements_eV": {"Ga": -0.2, "As": -0.63, "Sb": -0.2, "Hf": -1.56, "Rh": -0.52}, "cells": [{"contact_face": "(100)", "contact_strains_percent": [6.6, 0.5], "area_angstrom2": 98.6, "formula": "As25Ga54Hf24Rh73Sb28", "electron_barrier_eV": 0.12, "hole_barrier_eV": 0.29, "interface_energy_J_per_m2": 0.12, "rough_electron_barriers_at_the_semiconductors_upper_and_lower_faces_from_the_field_in_its_middle_eV": [0.17, 0.07], "k_mesh": [4, 2, 1], "largest_force_eV_per_angstrom": 0.092, "relaxation_settled": true, "thickest_mixed_layer_angstrom": 0.3, "contact_atoms": 97, "contact_atoms_over_3.6_angstrom_from_the_semiconductors": 64, "structure_from_the_learned_potential": {"lattice_angstrom": [[8.351, 0.0, 0.0], [0.0, 11.811, 0.0], [0.841, 4.402, 42.351]], "species": ["Rh", "Rh", "Rh", "Rh", "Rh", "Rh", "Rh", "Rh", "Rh", "Rh", "Rh", "Rh", "Hf", "Hf", "Hf", "Hf", "Hf", "Hf", "Rh", "Rh", "Rh", "Rh", "Rh", "Rh", "Ga", "Ga", "Ga", "Ga", "Ga", "Rh", "Sb", "Sb", "Sb", "Sb", "As", "As", "As", "As", "Ga", "Ga", "Ga", "Ga", "Ga", "Ga", "Ga", "Ga", "Sb", "Sb", "Sb", "Sb", "As", "Ga", "As", "Ga", "As", "Ga", "As", "Ga", "Ga", "Sb", "Ga", "Sb", "Ga", "Sb", "Ga", "Sb", "As", "Ga", "As", "Ga", "As", "Ga", "As", "Ga", "Ga", "Sb", "Ga", "Sb", "Ga", "Sb", "Ga", "Sb", "As", "Ga", "As", "Ga", "As", "Ga", "As", "Ga", "Ga", "Sb", "Ga", "Sb", "Ga", "Sb", "Ga", "Sb", "As", "As", "As", "As", "Ga", "Ga", "Ga", "Ga", "Ga", "Ga", "Sb", "Sb", "Ga", "Ga", "Sb", "Sb", "Ga", "Ga", "As", "As", "As", "As", "Ga", "Ga", "Sb", "Sb", "Sb", "Sb", "Ga", "Ga", "Ga", "Ga", "Ga", "As", "Rh", "Rh", "Rh", "Rh", "Rh", "Rh", "Rh", "Rh", "Rh", "Rh", "Rh", "Rh", "Rh", "Rh", "Hf", "Hf", "Hf", "Hf", "Rh", "Rh", "Rh", "Rh", "Hf", "Hf", "Rh", "Rh", "Rh", "Rh", "Rh", "Rh", "Rh", "Rh", "Rh", "Rh", "Rh", "Rh", "Hf", "Hf", "Hf", "Hf", "Hf", "Hf", "Rh", "Rh", "Rh", "Rh", "Rh", "Rh", "Rh", "Rh", "Rh", "Rh", "Rh", "Rh", "Rh", "Rh", "Rh", "Rh", "Rh", "Rh", "Hf", "Hf", "Hf", "Hf", "Hf", "Hf", "Rh", "Rh", "Rh", "Rh", "Rh", "Rh"], "cartesian_positions_angstrom": [[3.336, 9.277, -15.552], [7.509, 9.268, -15.527], [1.217, 11.244, -15.513], [1.267, 7.292, -15.486], [5.396, 11.252, -15.499], [7.482, 1.366, -15.46], [5.442, 7.284, -15.465], [1.246, 3.364, -15.462], [3.324, 1.387, -15.458], [3.369, 5.362, -15.44], [7.532, 5.35, -15.433], [5.427, 3.375, -15.349], [7.624, 3.334, -13.769], [3.219, 3.367, -13.76], [7.522, 7.376, -13.765], [7.485, 11.166, -13.756], [3.363, 7.421, -13.746], [3.256, 11.17, -13.755], [1.204, 9.288, -13.567], [5.446, 9.332, -13.549], [1.337, 5.396, -13.398], [1.17, 1.279, -13.431], [5.339, 1.296, -13.37], [5.502, 5.35, -13.28], [5.409, 3.313, -11.843], [5.271, 11.1, -11.74], [7.755, 5.231, -11.675], [3.41, 5.349, -11.654], [1.249, 10.885, -11.629], [3.303, 9.31, -11.571], [1.221, 7.492, -11.546], [5.513, 7.599, -11.532], [7.497, 1.389, -11.473], [3.007, 1.534, -11.466], [4.494, 10.386, -9.46], [0.152, 10.349, -9.361], [8.251, 4.43, -9.346], [4.018, 4.561, -9.306], [6.16, 3.099, -9.43], [2.188, 8.983, -9.381], [2.052, 3.093, -9.373], [6.459, 8.916, -9.334], [4.155, 11.72, -7.31], [8.323, 11.718, -7.3], [0.026, 5.8, -7.294], [4.16, 5.855, -7.236], [6.225, 1.491, -7.357], [2.107, 7.406, -7.314], [2.052, 1.467, -7.324], [6.303, 7.352, -7.276], [0.0, 10.334, -5.22], [6.264, 8.96, -5.22], [0.0, 4.429, -5.22], [6.264, 3.055, -5.22], [4.176, 10.334, -5.22], [2.088, 8.96, -5.22], [4.176, 4.429, -5.22], [2.088, 3.055, -5.22], [0.0, 11.708, -3.132], [6.264, 7.381, -3.132], [0.0, 5.803, -3.132], [6.264, 1.476, -3.132], [4.176, 11.708, -3.132], [2.088, 7.381, -3.132], [4.176, 5.803, -3.132], [2.088, 1.476, -3.132], [0.0, 10.334, -1.044], [6.264, 8.96, -1.044], [0.0, 4.429, -1.044], [6.264, 3.055, -1.044], [4.176, 10.334, -1.044], [2.088, 8.96, -1.044], [4.176, 4.429, -1.044], [2.088, 3.055, -1.044], [0.0, 11.708, 1.044], [6.264, 7.381, 1.044], [0.0, 5.803, 1.044], [6.264, 1.476, 1.044], [4.176, 11.708, 1.044], [2.088, 7.381, 1.044], [4.176, 5.803, 1.044], [2.088, 1.476, 1.044], [0.0, 10.334, 3.132], [6.264, 8.96, 3.132], [0.0, 4.429, 3.132], [6.264, 3.055, 3.132], [4.176, 10.334, 3.132], [2.088, 8.96, 3.132], [4.176, 4.429, 3.132], [2.088, 3.055, 3.132], [0.0, 11.708, 5.22], [6.264, 7.381, 5.22], [0.0, 5.803, 5.22], [6.264, 1.476, 5.22], [4.176, 11.708, 5.22], [2.088, 7.381, 5.22], [4.176, 5.803, 5.22], [2.088, 1.476, 5.22], [4.179, 10.241, 7.258], [8.346, 10.242, 7.258], [4.177, 4.505, 7.347], [8.347, 4.506, 7.347], [6.263, 3.135, 7.25], [2.087, 3.134, 7.255], [2.087, 8.885, 7.363], [6.263, 8.865, 7.385], [4.178, 11.68, 9.238], [8.341, 11.679, 9.24], [2.084, 1.374, 9.163], [6.26, 1.387, 9.168], [8.347, 5.86, 9.5], [4.169, 5.859, 9.501], [2.083, 7.444, 9.598], [6.258, 7.451, 9.658], [6.266, 2.914, 11.198], [2.09, 2.894, 11.2], [4.144, 10.578, 11.416], [0.037, 10.578, 11.418], [0.008, 4.212, 11.402], [4.172, 4.212, 11.402], [6.265, 9.326, 11.622], [2.09, 9.138, 11.652], [6.26, 1.844, 13.646], [2.085, 1.839, 13.66], [6.261, 6.133, 13.772], [2.085, 6.239, 13.818], [0.042, 11.456, 13.802], [4.128, 11.455, 13.802], [0.011, 4.075, 13.915], [4.16, 4.075, 13.915], [2.084, 9.369, 14.094], [6.259, 9.413, 14.163], [6.261, 11.61, 15.237], [8.343, 1.857, 15.234], [4.179, 1.857, 15.234], [2.085, 11.606, 15.286], [6.261, 3.905, 15.313], [2.085, 3.91, 15.315], [4.183, 9.654, 15.518], [8.337, 9.655, 15.519], [4.171, 5.898, 15.54], [8.352, 5.898, 15.54], [6.26, 7.723, 15.759], [2.084, 7.753, 15.875], [6.261, 1.85, 17.293], [2.086, 1.85, 17.297], [4.183, 11.734, 17.326], [8.338, 11.735, 17.326], [4.175, 3.793, 17.338], [8.344, 3.793, 17.338], [2.086, 9.856, 17.433], [6.262, 9.825, 17.44], [6.262, 5.701, 17.467], [2.086, 5.685, 17.459], [4.209, 7.778, 17.549], [8.31, 7.778, 17.55], [6.262, 11.749, 19.283], [6.26, 7.769, 19.33], [6.26, 3.769, 19.29], [2.086, 11.752, 19.284], [2.084, 7.77, 19.287], [2.085, 3.771, 19.281], [4.175, 1.855, 19.261], [4.178, 9.804, 19.305], [4.173, 5.734, 19.306], [8.351, 1.855, 19.261], [8.348, 9.804, 19.305], [8.351, 5.733, 19.305], [4.175, 11.729, 21.191], [4.155, 7.77, 21.172], [4.168, 3.805, 21.191], [8.346, 11.728, 21.19], [8.362, 7.77, 21.172], [8.346, 3.804, 21.19], [6.261, 1.857, 21.199], [6.265, 9.761, 21.184], [6.26, 5.771, 21.18], [2.086, 1.857, 21.198], [2.088, 9.756, 21.176], [2.084, 5.778, 21.176], [6.267, 11.692, 23.095], [6.262, 7.769, 23.049], [6.257, 3.837, 23.091], [2.088, 11.69, 23.086], [2.086, 7.769, 23.07], [2.08, 3.835, 23.086], [4.175, 1.858, 23.095], [4.181, 9.726, 23.072], [4.17, 5.813, 23.07], [8.35, 1.856, 23.095], [8.357, 9.726, 23.074], [8.345, 5.81, 23.071], [4.177, 11.671, 24.949], [4.205, 7.778, 24.974], [4.164, 3.865, 24.937], [8.355, 11.672, 24.952], [8.314, 7.773, 24.97], [8.331, 3.855, 24.936], [6.262, 1.854, 24.974], [6.276, 9.71, 25.007], [6.251, 5.84, 24.995], [2.086, 1.852, 24.964], [2.098, 9.714, 24.991], [2.076, 5.826, 24.976]]}, "structure_relaxed_in_r2scan": {"lattice_angstrom": [[8.351, 0.0, 0.0], [0.0, 11.811, 0.0], [0.836, 4.4, 42.341]], "species": ["Rh", "Rh", "Rh", "Rh", "Rh", "Rh", "Rh", "Rh", "Rh", "Rh", "Rh", "Rh", "Hf", "Hf", "Hf", "Hf", "Hf", "Hf", "Rh", "Rh", "Rh", "Rh", "Rh", "Rh", "Ga", "Ga", "Ga", "Ga", "Ga", "Rh", "Sb", "Sb", "Sb", "Sb", "As", "As", "As", "As", "Ga", "Ga", "Ga", "Ga", "Ga", "Ga", "Ga", "Ga", "Sb", "Sb", "Sb", "Sb", "As", "Ga", "As", "Ga", "As", "Ga", "As", "Ga", "Ga", "Sb", "Ga", "Sb", "Ga", "Sb", "Ga", "Sb", "As", "Ga", "As", "Ga", "As", "Ga", "As", "Ga", "Ga", "Sb", "Ga", "Sb", "Ga", "Sb", "Ga", "Sb", "As", "Ga", "As", "Ga", "As", "Ga", "As", "Ga", "Ga", "Sb", "Ga", "Sb", "Ga", "Sb", "Ga", "Sb", "As", "As", "As", "As", "Ga", "Ga", "Ga", "Ga", "Ga", "Ga", "Sb", "Sb", "Ga", "Ga", "Sb", "Sb", "Ga", "Ga", "As", "As", "As", "As", "Ga", "Ga", "Sb", "Sb", "Sb", "Sb", "Ga", "Ga", "Ga", "Ga", "Ga", "As", "Rh", "Rh", "Rh", "Rh", "Rh", "Rh", "Rh", "Rh", "Rh", "Rh", "Rh", "Rh", "Rh", "Rh", "Hf", "Hf", "Hf", "Hf", "Rh", "Rh", "Rh", "Rh", "Hf", "Hf", "Rh", "Rh", "Rh", "Rh", "Rh", "Rh", "Rh", "Rh", "Rh", "Rh", "Rh", "Rh", "Hf", "Hf", "Hf", "Hf", "Hf", "Hf", "Rh", "Rh", "Rh", "Rh", "Rh", "Rh", "Rh", "Rh", "Rh", "Rh", "Rh", "Rh", "Rh", "Rh", "Rh", "Rh", "Rh", "Rh", "Hf", "Hf", "Hf", "Hf", "Hf", "Hf", "Rh", "Rh", "Rh", "Rh", "Rh", "Rh"], "cartesian_positions_angstrom": [[3.341, 9.27, -15.545], [7.51, 9.27, -15.504], [1.222, 11.252, -15.501], [1.269, 7.28, -15.475], [5.394, 11.257, -15.498], [7.472, 1.356, -15.445], [5.45, 7.268, -15.449], [1.263, 3.361, -15.441], [3.34, 1.391, -15.445], [3.375, 5.351, -15.443], [7.54, 5.349, -15.416], [5.439, 3.384, -15.354], [7.637, 3.326, -13.773], [3.244, 3.38, -13.753], [7.521, 7.396, -13.755], [7.487, 11.143, -13.753], [3.371, 7.412, -13.758], [3.261, 11.162, -13.763], [1.235, 9.272, -13.581], [5.421, 9.335, -13.552], [1.353, 5.396, -13.4], [1.198, 1.299, -13.46], [5.361, 1.301, -13.411], [5.554, 5.346, -13.271], [5.437, 3.274, -11.849], [5.271, 11.135, -11.739], [7.804, 5.223, -11.699], [3.456, 5.359, -11.641], [1.236, 10.867, -11.657], [3.287, 9.298, -11.546], [1.247, 7.475, -11.56], [5.482, 7.586, -11.544], [7.526, 1.386, -11.504], [3.012, 1.496, -11.486], [4.524, 10.399, -9.478], [0.163, 10.317, -9.37], [8.21, 4.421, -9.365], [3.95, 4.598, -9.267], [6.066, 3.131, -9.431], [2.22, 8.987, -9.347], [2.018, 3.083, -9.374], [6.459, 8.898, -9.349], [4.156, 11.718, -7.316], [8.305, 11.705, -7.312], [0.031, 5.786, -7.305], [4.153, 5.875, -7.208], [6.213, 1.501, -7.367], [2.099, 7.408, -7.296], [2.038, 1.451, -7.327], [6.309, 7.343, -7.278], [0.0, 10.334, -5.22], [6.264, 8.96, -5.22], [0.0, 4.429, -5.22], [6.264, 3.055, -5.22], [4.176, 10.334, -5.22], [2.088, 8.96, -5.22], [4.176, 4.429, -5.22], [2.088, 3.055, -5.22], [0.0, 11.708, -3.132], [6.264, 7.381, -3.132], [0.0, 5.803, -3.132], [6.264, 1.476, -3.132], [4.176, 11.708, -3.132], [2.088, 7.381, -3.132], [4.176, 5.803, -3.132], [2.088, 1.476, -3.132], [0.0, 10.334, -1.044], [6.264, 8.96, -1.044], [0.0, 4.429, -1.044], [6.264, 3.055, -1.044], [4.176, 10.334, -1.044], [2.088, 8.96, -1.044], [4.176, 4.429, -1.044], [2.088, 3.055, -1.044], [0.0, 11.708, 1.044], [6.264, 7.381, 1.044], [0.0, 5.803, 1.044], [6.264, 1.476, 1.044], [4.176, 11.708, 1.044], [2.088, 7.381, 1.044], [4.176, 5.803, 1.044], [2.088, 1.476, 1.044], [0.0, 10.334, 3.132], [6.264, 8.96, 3.132], [0.0, 4.429, 3.132], [6.264, 3.055, 3.132], [4.176, 10.334, 3.132], [2.088, 8.96, 3.132], [4.176, 4.429, 3.132], [2.088, 3.055, 3.132], [0.0, 11.708, 5.22], [6.264, 7.381, 5.22], [0.0, 5.803, 5.22], [6.264, 1.476, 5.22], [4.176, 11.708, 5.22], [2.088, 7.381, 5.22], [4.176, 5.803, 5.22], [2.088, 1.476, 5.22], [4.178, 10.234, 7.248], [8.347, 10.234, 7.248], [4.177, 4.52, 7.348], [8.348, 4.52, 7.348], [6.262, 3.153, 7.25], [2.087, 3.15, 7.257], [2.087, 8.872, 7.378], [6.263, 8.86, 7.395], [4.181, 11.687, 9.214], [8.342, 11.687, 9.214], [2.086, 1.375, 9.15], [6.261, 1.391, 9.15], [8.348, 5.858, 9.517], [4.174, 5.858, 9.517], [2.086, 7.449, 9.626], [6.261, 7.459, 9.676], [6.263, 2.883, 11.202], [2.087, 2.874, 11.196], [4.147, 10.623, 11.413], [0.026, 10.623, 11.413], [0.004, 4.189, 11.387], [4.17, 4.188, 11.387], [6.262, 9.355, 11.614], [2.087, 9.187, 11.656], [6.26, 1.843, 13.659], [2.085, 1.85, 13.66], [6.261, 6.159, 13.816], [2.084, 6.246, 13.848], [0.043, 11.456, 13.819], [4.129, 11.456, 13.82], [0.01, 4.085, 13.919], [4.161, 4.086, 13.919], [2.085, 9.351, 14.1], [6.261, 9.396, 14.143], [6.261, 11.614, 15.263], [8.35, 1.852, 15.262], [4.171, 1.853, 15.263], [2.086, 11.634, 15.299], [6.261, 3.888, 15.329], [2.085, 3.891, 15.337], [4.195, 9.662, 15.534], [8.327, 9.662, 15.532], [4.175, 5.89, 15.565], [8.346, 5.889, 15.565], [6.26, 7.745, 15.803], [2.086, 7.753, 15.9], [6.263, 1.845, 17.256], [2.086, 1.851, 17.267], [4.178, 11.739, 17.354], [8.345, 11.738, 17.353], [4.184, 3.785, 17.356], [8.338, 3.786, 17.356], [2.086, 9.88, 17.387], [6.262, 9.848, 17.424], [6.261, 5.685, 17.431], [2.086, 5.664, 17.432], [4.204, 7.765, 17.548], [8.319, 7.765, 17.547], [6.263, 11.748, 19.293], [6.262, 7.765, 19.317], [6.26, 3.771, 19.295], [2.087, 11.74, 19.294], [2.086, 7.769, 19.274], [2.085, 3.779, 19.289], [4.173, 1.854, 19.264], [4.172, 9.794, 19.293], [4.176, 5.73, 19.301], [8.35, 1.854, 19.264], [8.353, 9.793, 19.292], [8.346, 5.73, 19.301], [4.174, 11.719, 21.186], [4.166, 7.762, 21.163], [4.171, 3.805, 21.189], [8.352, 11.718, 21.185], [8.357, 7.762, 21.161], [8.345, 3.806, 21.188], [6.261, 1.852, 21.195], [6.264, 9.756, 21.175], [6.257, 5.768, 21.174], [2.084, 1.856, 21.183], [2.088, 9.743, 21.166], [2.084, 5.778, 21.164], [6.269, 11.687, 23.085], [6.264, 7.772, 23.046], [6.255, 3.834, 23.088], [2.089, 11.687, 23.082], [2.084, 7.764, 23.06], [2.08, 3.832, 23.082], [4.171, 1.854, 23.09], [4.182, 9.72, 23.069], [4.166, 5.811, 23.066], [8.349, 1.852, 23.089], [8.357, 9.722, 23.068], [8.344, 5.81, 23.066], [4.18, 11.666, 24.927], [4.202, 7.767, 24.944], [4.164, 3.862, 24.922], [8.361, 11.67, 24.935], [8.326, 7.766, 24.942], [8.332, 3.842, 24.919], [6.265, 1.837, 24.964], [6.281, 9.706, 25.003], [6.253, 5.838, 24.984], [2.083, 1.854, 24.957], [2.096, 9.71, 24.986], [2.069, 5.82, 24.971]]}}, {"contact_face": "(210)", "contact_strains_percent": [0.5, -4.6], "area_angstrom2": 98.6, "formula": "As25Ga54Hf21Rh67Sb28", "electron_barrier_eV": 0.32, "hole_barrier_eV": 0.09, "interface_energy_J_per_m2": 0.46, "rough_electron_barriers_at_the_semiconductors_upper_and_lower_faces_from_the_field_in_its_middle_eV": [0.47, 0.17], "k_mesh": [4, 2, 1], "largest_force_eV_per_angstrom": 0.072, "relaxation_settled": true, "thickest_mixed_layer_angstrom": 2.6, "contact_atoms": 88, "contact_atoms_over_3.6_angstrom_from_the_semiconductors": 47, "structure_from_the_learned_potential": {"lattice_angstrom": [[8.351, 0.0, 0.0], [0.0, 11.811, 0.0], [-0.307, -0.243, 40.256]], "species": ["Hf", "Rh", "Hf", "Hf", "Rh", "Rh", "Rh", "Rh", "Rh", "Rh", "Rh", "Rh", "Hf", "Hf", "Rh", "Hf", "Rh", "Rh", "Ga", "Ga", "Rh", "Rh", "Rh", "Ga", "Ga", "Rh", "Sb", "Ga", "Rh", "As", "Sb", "Sb", "Sb", "As", "As", "As", "Ga", "Ga", "Ga", "As", "Ga", "Ga", "Ga", "Ga", "Ga", "Sb", "Sb", "Sb", "Sb", "As", "Ga", "As", "Ga", "As", "Ga", "As", "Ga", "Ga", "Sb", "Ga", "Sb", "Ga", "Sb", "Ga", "Sb", "As", "Ga", "As", "Ga", "As", "Ga", "As", "Ga", "Ga", "Sb", "Ga", "Sb", "Ga", "Sb", "Ga", "Sb", "As", "Ga", "As", "Ga", "As", "Ga", "As", "Ga", "Ga", "Sb", "Ga", "Sb", "Ga", "Sb", "Ga", "Sb", "As", "As", "As", "As", "Ga", "Ga", "Ga", "Ga", "Ga", "Ga", "Ga", "Sb", "Ga", "Sb", "Sb", "Sb", "As", "As", "As", "As", "Ga", "Ga", "Ga", "Ga", "Ga", "Rh", "Sb", "Sb", "Ga", "Ga", "Sb", "Ga", "Rh", "Rh", "Sb", "Rh", "Rh", "Rh", "Rh", "Rh", "Hf", "Hf", "Ga", "Hf", "Rh", "Rh", "Rh", "Rh", "Rh", "Rh", "Rh", "Rh", "Rh", "Hf", "Hf", "Hf", "Rh", "Rh", "Rh", "Rh", "Rh", "Rh", "Hf", "Hf", "Hf", "Rh", "Rh", "Rh", "Rh", "Rh", "Rh", "Rh", "Rh", "Rh", "Hf", "Hf", "Hf", "Rh", "Rh", "Rh", "Rh", "Rh", "Rh", "Rh", "Rh", "Rh", "Hf", "Hf", "Hf", "Rh", "Rh", "Rh", "Rh", "Rh", "Rh", "Rh", "Rh", "Rh"], "cartesian_positions_angstrom": [[0.867, 4.574, -15.718], [5.062, 10.489, -15.703], [0.859, 0.629, -15.699], [0.853, 8.577, -15.692], [5.038, 6.539, -15.673], [5.026, 2.646, -15.542], [7.557, 2.619, -14.906], [7.603, 6.53, -14.836], [3.356, 8.494, -14.766], [3.39, 4.638, -14.735], [3.316, 0.622, -14.678], [7.603, 10.508, -14.743], [5.931, 8.482, -14.14], [5.938, 0.61, -14.054], [1.697, 6.603, -13.934], [6.012, 4.727, -13.915], [1.767, 2.631, -13.846], [1.651, 10.424, -13.545], [4.033, 10.428, -13.382], [4.135, 2.557, -13.111], [4.259, 6.69, -12.962], [8.252, 8.323, -12.928], [-0.003, 0.801, -12.922], [8.046, 3.286, -12.604], [2.047, 4.681, -12.488], [8.165, 5.62, -12.016], [2.358, 8.284, -12.024], [8.138, 10.466, -11.841], [4.245, 12.088, -11.686], [4.289, 4.689, -11.582], [1.997, 1.411, -11.451], [6.318, 7.363, -11.418], [6.537, 1.152, -11.093], [0.008, 4.629, -9.634], [4.19, 10.582, -9.583], [8.298, 10.274, -9.33], [2.161, 9.11, -9.412], [1.951, 3.064, -9.346], [6.143, 9.015, -9.321], [4.232, 4.192, -9.19], [6.472, 3.076, -9.244], [0.009, 5.819, -7.38], [4.172, 11.699, -7.344], [0.004, 11.684, -7.28], [4.177, 5.818, -7.277], [2.109, 7.409, -7.39], [2.067, 1.458, -7.291], [6.247, 7.376, -7.295], [6.288, 1.437, -7.236], [0.0, 10.334, -5.22], [6.264, 8.96, -5.22], [0.0, 4.429, -5.22], [6.264, 3.055, -5.22], [4.176, 10.334, -5.22], [2.088, 8.96, -5.22], [4.176, 4.429, -5.22], [2.088, 3.055, -5.22], [0.0, 11.708, -3.132], [6.264, 7.381, -3.132], [0.0, 5.803, -3.132], [6.264, 1.476, -3.132], [4.176, 11.708, -3.132], [2.088, 7.381, -3.132], [4.176, 5.803, -3.132], [2.088, 1.476, -3.132], [0.0, 10.334, -1.044], [6.264, 8.96, -1.044], [0.0, 4.429, -1.044], [6.264, 3.055, -1.044], [4.176, 10.334, -1.044], [2.088, 8.96, -1.044], [4.176, 4.429, -1.044], [2.088, 3.055, -1.044], [0.0, 11.708, 1.044], [6.264, 7.381, 1.044], [0.0, 5.803, 1.044], [6.264, 1.476, 1.044], [4.176, 11.708, 1.044], [2.088, 7.381, 1.044], [4.176, 5.803, 1.044], [2.088, 1.476, 1.044], [0.0, 10.334, 3.132], [6.264, 8.96, 3.132], [0.0, 4.429, 3.132], [6.264, 3.055, 3.132], [4.176, 10.334, 3.132], [2.088, 8.96, 3.132], [4.176, 4.429, 3.132], [2.088, 3.055, 3.132], [0.0, 11.708, 5.22], [6.264, 7.381, 5.22], [0.0, 5.803, 5.22], [6.264, 1.476, 5.22], [4.176, 11.708, 5.22], [2.088, 7.381, 5.22], [4.176, 5.803, 5.22], [2.088, 1.476, 5.22], [4.16, 4.275, 7.172], [4.165, 10.366, 7.26], [0.004, 4.443, 7.288], [0.014, 10.355, 7.307], [6.261, 8.99, 7.333], [6.303, 3.017, 7.336], [2.031, 2.979, 7.392], [2.1, 8.954, 7.354], [4.162, 5.75, 9.069], [0.04, 5.938, 9.278], [4.138, 11.837, 9.26], [6.216, 7.406, 9.414], [0.013, 11.617, 9.497], [6.31, 1.478, 9.473], [2.174, 7.44, 9.5], [2.015, 1.563, 9.653], [4.08, 10.278, 11.174], [8.135, 9.882, 11.247], [0.008, 4.742, 11.372], [4.191, 4.552, 11.37], [6.36, 3.304, 11.375], [4.289, 7.811, 11.286], [1.936, 3.161, 11.966], [1.911, 10.156, 12.312], [5.54, 10.398, 13.108], [4.469, 6.301, 13.195], [7.101, 6.259, 13.452], [7.43, 2.344, 13.724], [7.903, 10.313, 13.832], [3.8, 3.939, 13.947], [3.447, 0.521, 14.041], [3.681, 8.563, 14.031], [1.77, 2.558, 14.415], [6.176, 8.397, 14.612], [2.092, 6.255, 14.571], [6.207, 0.319, 14.725], [1.912, 10.206, 14.749], [6.053, 4.362, 14.866], [4.484, 10.284, 15.661], [4.467, 2.296, 15.671], [0.274, 8.261, 15.799], [0.372, 0.455, 15.772], [4.619, 6.36, 15.769], [0.257, 4.33, 15.829], [2.918, 4.386, 16.374], [2.892, 8.218, 16.44], [7.047, 10.251, 16.535], [6.984, 2.366, 16.582], [6.967, 6.339, 16.635], [2.849, 0.375, 16.622], [1.233, 2.405, 17.393], [1.222, 6.301, 17.434], [1.212, 10.224, 17.451], [5.4, 0.378, 17.492], [5.409, 8.398, 17.519], [5.391, 4.27, 17.577], [7.916, 4.34, 18.371], [7.924, 8.278, 18.359], [7.938, 0.41, 18.332], [3.727, 2.345, 18.343], [3.774, 6.318, 18.282], [3.717, 10.254, 18.364], [2.122, 4.351, 19.184], [2.108, 8.268, 19.22], [2.083, 0.407, 19.277], [6.269, 2.353, 19.272], [6.264, 6.315, 19.274], [6.28, 10.264, 19.255], [4.608, 4.336, 20.159], [4.614, 8.283, 20.133], [4.609, 0.402, 20.157], [0.463, 2.39, 20.103], [0.458, 6.3, 20.111], [0.456, 10.24, 20.133], [7.144, 4.343, 21.026], [7.151, 8.274, 21.002], [7.157, 0.413, 21.006], [2.974, 2.377, 21.024], [2.977, 6.308, 21.007], [2.968, 10.245, 21.04], [1.337, 4.342, 21.891], [1.323, 8.272, 21.904], [1.331, 0.412, 21.913], [5.489, 2.369, 21.937], [5.49, 6.306, 21.91], [5.499, 10.253, 21.894], [3.838, 4.338, 22.817], [3.836, 8.279, 22.799], [3.837, 0.42, 22.856], [8.043, 2.377, 22.751], [8.03, 6.3, 22.768], [8.027, 10.251, 22.776], [6.371, 4.337, 23.69], [6.397, 8.272, 23.622], [6.388, 0.404, 23.645], [2.205, 2.378, 23.73], [2.187, 6.316, 23.687], [2.203, 10.248, 23.717]]}, "structure_relaxed_in_r2scan": {"lattice_angstrom": [[8.351, 0.0, 0.0], [0.0, 11.811, 0.0], [-0.302, -0.262, 40.261]], "species": ["Hf", "Rh", "Hf", "Hf", "Rh", "Rh", "Rh", "Rh", "Rh", "Rh", "Rh", "Rh", "Hf", "Hf", "Rh", "Hf", "Rh", "Rh", "Ga", "Ga", "Rh", "Rh", "Rh", "Ga", "Ga", "Rh", "Sb", "Ga", "Rh", "As", "Sb", "Sb", "Sb", "As", "As", "As", "Ga", "Ga", "Ga", "As", "Ga", "Ga", "Ga", "Ga", "Ga", "Sb", "Sb", "Sb", "Sb", "As", "Ga", "As", "Ga", "As", "Ga", "As", "Ga", "Ga", "Sb", "Ga", "Sb", "Ga", "Sb", "Ga", "Sb", "As", "Ga", "As", "Ga", "As", "Ga", "As", "Ga", "Ga", "Sb", "Ga", "Sb", "Ga", "Sb", "Ga", "Sb", "As", "Ga", "As", "Ga", "As", "Ga", "As", "Ga", "Ga", "Sb", "Ga", "Sb", "Ga", "Sb", "Ga", "Sb", "As", "As", "As", "As", "Ga", "Ga", "Ga", "Ga", "Ga", "Ga", "Ga", "Sb", "Ga", "Sb", "Sb", "Sb", "As", "As", "As", "As", "Ga", "Ga", "Ga", "Ga", "Ga", "Rh", "Sb", "Sb", "Ga", "Ga", "Sb", "Ga", "Rh", "Rh", "Sb", "Rh", "Rh", "Rh", "Rh", "Rh", "Hf", "Hf", "Ga", "Hf", "Rh", "Rh", "Rh", "Rh", "Rh", "Rh", "Rh", "Rh", "Rh", "Hf", "Hf", "Hf", "Rh", "Rh", "Rh", "Rh", "Rh", "Rh", "Hf", "Hf", "Hf", "Rh", "Rh", "Rh", "Rh", "Rh", "Rh", "Rh", "Rh", "Rh", "Hf", "Hf", "Hf", "Rh", "Rh", "Rh", "Rh", "Rh", "Rh", "Rh", "Rh", "Rh", "Hf", "Hf", "Hf", "Rh", "Rh", "Rh", "Rh", "Rh", "Rh", "Rh", "Rh", "Rh"], "cartesian_positions_angstrom": [[0.856, 4.596, -15.718], [5.048, 10.505, -15.707], [0.844, 0.652, -15.708], [0.848, 8.589, -15.722], [5.014, 6.546, -15.67], [5.015, 2.652, -15.554], [7.531, 2.639, -14.894], [7.599, 6.54, -14.801], [3.368, 8.532, -14.807], [3.386, 4.633, -14.746], [3.319, 0.622, -14.688], [7.593, 10.509, -14.737], [5.922, 8.49, -14.152], [5.922, 0.604, -14.062], [1.694, 6.66, -13.962], [5.984, 4.773, -13.893], [1.765, 2.61, -13.873], [1.642, 10.43, -13.572], [4.023, 10.423, -13.351], [4.138, 2.572, -13.112], [4.225, 6.727, -12.971], [8.243, 8.357, -12.943], [-0.009, 0.802, -12.946], [8.043, 3.29, -12.603], [2.063, 4.716, -12.527], [8.192, 5.626, -12.014], [2.324, 8.285, -12.006], [8.112, 10.491, -11.839], [4.27, 12.054, -11.619], [4.294, 4.709, -11.582], [2.017, 1.408, -11.477], [6.325, 7.341, -11.443], [6.549, 1.162, -11.08], [0.036, 4.633, -9.656], [4.181, 10.568, -9.568], [8.272, 10.246, -9.336], [2.148, 9.094, -9.427], [1.987, 3.066, -9.36], [6.124, 8.983, -9.331], [4.258, 4.184, -9.177], [6.497, 3.085, -9.228], [0.022, 5.814, -7.376], [4.173, 11.7, -7.338], [0.001, 11.669, -7.29], [4.178, 5.818, -7.265], [2.116, 7.409, -7.391], [2.063, 1.455, -7.302], [6.252, 7.369, -7.293], [6.294, 1.431, -7.234], [0.0, 10.334, -5.22], [6.264, 8.96, -5.22], [0.0, 4.429, -5.22], [6.264, 3.055, -5.22], [4.176, 10.334, -5.22], [2.088, 8.96, -5.22], [4.176, 4.429, -5.22], [2.088, 3.055, -5.22], [0.0, 11.708, -3.132], [6.264, 7.381, -3.132], [0.0, 5.803, -3.132], [6.264, 1.476, -3.132], [4.176, 11.708, -3.132], [2.088, 7.381, -3.132], [4.176, 5.803, -3.132], [2.088, 1.476, -3.132], [0.0, 10.334, -1.044], [6.264, 8.96, -1.044], [0.0, 4.429, -1.044], [6.264, 3.055, -1.044], [4.176, 10.334, -1.044], [2.088, 8.96, -1.044], [4.176, 4.429, -1.044], [2.088, 3.055, -1.044], [0.0, 11.708, 1.044], [6.264, 7.381, 1.044], [0.0, 5.803, 1.044], [6.264, 1.476, 1.044], [4.176, 11.708, 1.044], [2.088, 7.381, 1.044], [4.176, 5.803, 1.044], [2.088, 1.476, 1.044], [0.0, 10.334, 3.132], [6.264, 8.96, 3.132], [0.0, 4.429, 3.132], [6.264, 3.055, 3.132], [4.176, 10.334, 3.132], [2.088, 8.96, 3.132], [4.176, 4.429, 3.132], [2.088, 3.055, 3.132], [0.0, 11.708, 5.22], [6.264, 7.381, 5.22], [0.0, 5.803, 5.22], [6.264, 1.476, 5.22], [4.176, 11.708, 5.22], [2.088, 7.381, 5.22], [4.176, 5.803, 5.22], [2.088, 1.476, 5.22], [4.158, 4.267, 7.158], [4.162, 10.38, 7.266], [0.003, 4.44, 7.282], [0.018, 10.358, 7.31], [6.256, 9.005, 7.33], [6.305, 3.017, 7.338], [2.027, 2.977, 7.395], [2.106, 8.963, 7.35], [4.153, 5.746, 9.048], [0.03, 5.935, 9.263], [4.142, 11.87, 9.254], [6.203, 7.409, 9.409], [0.02, 11.624, 9.49], [6.325, 1.481, 9.48], [2.16, 7.446, 9.496], [2.009, 1.574, 9.665], [4.094, 10.299, 11.154], [8.136, 9.837, 11.188], [-0.002, 4.723, 11.358], [4.182, 4.575, 11.334], [6.337, 3.309, 11.386], [4.284, 7.824, 11.278], [1.961, 3.166, 11.974], [1.91, 10.11, 12.293], [5.568, 10.38, 13.086], [4.506, 6.292, 13.187], [7.138, 6.265, 13.477], [7.492, 2.34, 13.768], [7.919, 10.298, 13.841], [3.8, 3.953, 13.947], [3.458, 0.492, 14.12], [3.677, 8.544, 14.013], [1.832, 2.546, 14.447], [6.163, 8.388, 14.592], [2.081, 6.261, 14.576], [6.209, 0.321, 14.705], [1.939, 10.195, 14.731], [6.062, 4.356, 14.853], [4.503, 10.272, 15.682], [4.479, 2.314, 15.705], [0.276, 8.277, 15.781], [0.366, 0.426, 15.782], [4.625, 6.354, 15.748], [0.268, 4.314, 15.832], [2.921, 4.401, 16.406], [2.895, 8.208, 16.454], [7.024, 10.24, 16.518], [6.976, 2.364, 16.568], [6.976, 6.339, 16.598], [2.836, 0.391, 16.64], [1.237, 2.4, 17.391], [1.224, 6.306, 17.436], [1.211, 10.217, 17.446], [5.396, 0.382, 17.495], [5.409, 8.377, 17.549], [5.4, 4.275, 17.586], [7.912, 4.332, 18.37], [7.923, 8.278, 18.352], [7.929, 0.412, 18.337], [3.723, 2.346, 18.338], [3.754, 6.319, 18.292], [3.716, 10.251, 18.348], [2.116, 4.339, 19.199], [2.102, 8.279, 19.234], [2.072, 0.394, 19.291], [6.266, 2.348, 19.283], [6.268, 6.312, 19.261], [6.28, 10.27, 19.258], [4.613, 4.33, 20.157], [4.613, 8.28, 20.133], [4.608, 0.399, 20.147], [0.451, 2.392, 20.11], [0.456, 6.294, 20.117], [0.445, 10.241, 20.137], [7.138, 4.336, 21.036], [7.151, 8.27, 20.997], [7.154, 0.415, 21.017], [2.966, 2.371, 21.024], [2.974, 6.301, 21.003], [2.964, 10.24, 21.043], [1.326, 4.338, 21.899], [1.321, 8.269, 21.903], [1.323, 0.414, 21.918], [5.486, 2.36, 21.937], [5.489, 6.302, 21.898], [5.495, 10.256, 21.893], [3.841, 4.332, 22.803], [3.843, 8.263, 22.792], [3.833, 0.42, 22.841], [8.033, 2.378, 22.764], [8.011, 6.293, 22.774], [8.017, 10.249, 22.776], [6.358, 4.33, 23.714], [6.393, 8.27, 23.617], [6.383, 0.398, 23.658], [2.208, 2.385, 23.747], [2.182, 6.3, 23.674], [2.196, 10.242, 23.716]]}}, {"contact_face": "(100)", "contact_strains_percent": [6.6, 0.5], "area_angstrom2": 98.6, "formula": "As24Ga54Hf20Rh66Sb28", "electron_barrier_eV": -0.04, "hole_barrier_eV": 0.45, "interface_energy_J_per_m2": 0.3, "rough_electron_barriers_at_the_semiconductors_upper_and_lower_faces_from_the_field_in_its_middle_eV": [0.04, -0.11], "k_mesh": [4, 2, 1], "largest_force_eV_per_angstrom": 0.072, "relaxation_settled": true, "thickest_mixed_layer_angstrom": 0.7, "contact_atoms": 86, "contact_atoms_over_3.6_angstrom_from_the_semiconductors": 50, "structure_from_the_learned_potential": {"lattice_angstrom": [[0.0, 5.905, 0.0], [-16.703, 0.0, 0.0], [-8.17, -0.024, 40.3]], "species": ["Hf", "Hf", "Rh", "Hf", "Hf", "Rh", "Hf", "Rh", "Rh", "Hf", "Rh", "Rh", "Rh", "Rh", "Rh", "Rh", "Rh", "Rh", "Rh", "Rh", "Rh", "Rh", "Rh", "Rh", "Ga", "Ga", "Ga", "Ga", "Ga", "Sb", "Sb", "Hf", "Sb", "Sb", "As", "As", "As", "As", "Ga", "Ga", "Ga", "Ga", "Ga", "Ga", "Ga", "Ga", "Sb", "Sb", "Sb", "Sb", "As", "Ga", "As", "Ga", "As", "Ga", "As", "Ga", "Ga", "Sb", "Ga", "Sb", "Ga", "Sb", "Ga", "Sb", "As", "Ga", "As", "Ga", "As", "Ga", "As", "Ga", "Ga", "Sb", "Ga", "Sb", "Ga", "Sb", "Ga", "Sb", "As", "Ga", "As", "Ga", "As", "Ga", "As", "Ga", "Ga", "Sb", "Ga", "Sb", "Ga", "Sb", "Ga", "Sb", "As", "As", "As", "As", "Ga", "Ga", "Ga", "Ga", "Ga", "Ga", "Ga", "Sb", "Sb", "Ga", "Sb", "Sb", "Ga", "Ga", "Ga", "As", "As", "As", "As", "Ga", "Sb", "Hf", "Sb", "Sb", "Sb", "Ga", "Ga", "Ga", "Ga", "Ga", "Rh", "Rh", "Rh", "Rh", "Rh", "Rh", "Rh", "Rh", "Rh", "Rh", "Rh", "Rh", "Rh", "Rh", "Rh", "Rh", "Rh", "Hf", "Hf", "Hf", "Hf", "Hf", "Rh", "Hf", "Rh", "Rh", "Rh", "Rh", "Rh", "Rh", "Rh", "Rh", "Rh", "Rh", "Rh", "Rh", "Hf", "Hf", "Hf", "Hf", "Hf", "Hf", "Rh", "Rh", "Rh", "Rh", "Rh", "Rh", "Rh", "Rh", "Rh", "Rh", "Rh", "Rh", "Rh", "Rh", "Rh", "Rh", "Rh", "Rh"], "cartesian_positions_angstrom": [[-10.704, 1.907, -15.445], [-16.26, 1.895, -15.435], [-16.293, 4.841, -15.431], [-7.918, 4.855, -15.402], [-5.148, 1.895, -15.366], [-10.746, 4.853, -15.385], [-13.511, 4.857, -15.406], [-13.481, 1.895, -15.374], [-2.36, 1.886, -15.321], [-2.371, 4.823, -15.347], [-5.115, 4.844, -15.31], [-7.93, 1.887, -15.297], [-14.89, 3.418, -13.529], [-0.897, 6.242, -13.499], [-14.891, 0.375, -13.496], [-9.454, 3.507, -13.458], [-0.903, 3.401, -13.459], [-12.104, 0.462, -13.464], [-9.46, 6.193, -13.433], [-12.12, 3.331, -13.438], [-6.477, 3.458, -13.36], [-6.48, 6.224, -13.32], [-3.685, 0.409, -13.311], [-3.691, 3.294, -13.253], [-8.013, 1.908, -12.456], [-13.31, 4.877, -11.966], [-16.157, 4.853, -11.956], [-8.086, 4.863, -11.876], [-5.073, 4.834, -11.848], [-10.719, 1.886, -11.74], [-13.866, 1.906, -11.764], [-2.237, 4.808, -11.661], [-1.961, 1.823, -11.684], [-5.231, 1.857, -11.605], [-12.566, 4.562, -9.446], [-16.67, 4.441, -9.447], [-8.316, 4.376, -9.421], [-4.146, 4.561, -9.365], [-10.504, 3.134, -9.372], [-14.517, 3.058, -9.358], [-6.186, 3.054, -9.334], [-2.081, 3.065, -9.301], [-8.367, 5.783, -7.332], [-16.667, 5.788, -7.317], [-12.532, 5.806, -7.294], [-4.183, 5.842, -7.245], [-10.45, 1.478, -7.34], [-14.611, 1.465, -7.311], [-2.066, 1.448, -7.293], [-6.275, 1.453, -7.295], [-12.527, 4.429, -5.22], [-14.615, 3.055, -5.22], [-8.351, 4.429, -5.22], [-10.439, 3.055, -5.22], [-4.176, 4.429, -5.22], [-6.264, 3.055, -5.22], [-16.703, 4.429, -5.22], [-2.088, 3.055, -5.22], [-12.527, 5.803, -3.132], [-14.615, 1.476, -3.132], [-8.351, 5.803, -3.132], [-10.439, 1.476, -3.132], [-4.176, 5.803, -3.132], [-6.264, 1.476, -3.132], [-16.703, 5.803, -3.132], [-2.088, 1.476, -3.132], [-12.527, 4.429, -1.044], [-14.615, 3.055, -1.044], [-8.351, 4.429, -1.044], [-10.439, 3.055, -1.044], [-4.176, 4.429, -1.044], [-6.264, 3.055, -1.044], [-16.703, 4.429, -1.044], [-2.088, 3.055, -1.044], [-12.527, 5.803, 1.044], [-14.615, 1.476, 1.044], [-8.351, 5.803, 1.044], [-10.439, 1.476, 1.044], [-4.176, 5.803, 1.044], [-6.264, 1.476, 1.044], [-16.703, 5.803, 1.044], [-2.088, 1.476, 1.044], [-12.527, 4.429, 3.132], [-14.615, 3.055, 3.132], [-8.351, 4.429, 3.132], [-10.439, 3.055, 3.132], [-4.176, 4.429, 3.132], [-6.264, 3.055, 3.132], [-16.703, 4.429, 3.132], [-2.088, 3.055, 3.132], [-12.527, 5.803, 5.22], [-14.615, 1.476, 5.22], [-8.351, 5.803, 5.22], [-10.439, 1.476, 5.22], [-4.176, 5.803, 5.22], [-6.264, 1.476, 5.22], [-16.703, 5.803, 5.22], [-2.088, 1.476, 5.22], [-0.016, 4.402, 7.282], [-4.175, 4.424, 7.299], [-8.352, 4.428, 7.309], [-12.53, 4.438, 7.335], [-6.266, 3.069, 7.286], [-10.442, 3.07, 7.289], [-2.1, 3.039, 7.306], [-14.616, 3.057, 7.322], [-16.694, 5.801, 9.32], [-4.172, 5.832, 9.348], [-8.318, 5.786, 9.395], [-10.423, 1.431, 9.346], [-6.262, 1.46, 9.359], [-12.526, 5.784, 9.457], [-2.088, 1.492, 9.42], [-14.611, 1.452, 9.428], [-10.388, 3.038, 11.349], [-6.148, 3.031, 11.406], [-2.178, 3.209, 11.417], [-0.069, 4.496, 11.435], [-4.244, 4.563, 11.482], [-8.266, 4.412, 11.507], [-12.371, 4.503, 11.55], [-15.478, 2.435, 11.669], [-13.326, 1.826, 13.582], [-10.466, 4.809, 13.672], [-10.142, 1.822, 13.744], [-2.212, 1.889, 13.754], [-5.348, 1.888, 13.781], [-16.288, 4.84, 13.915], [-13.322, 4.786, 13.923], [-7.661, 4.836, 13.984], [-4.804, 4.862, 13.99], [-16.164, 1.83, 13.983], [-11.876, 3.284, 15.324], [-14.709, 0.356, 15.333], [-14.719, 3.333, 15.352], [-11.879, 0.382, 15.364], [-3.553, 0.437, 15.465], [-3.574, 3.332, 15.461], [-0.864, 0.355, 15.463], [-6.365, 0.354, 15.509], [-0.841, 3.379, 15.484], [-9.086, 3.392, 15.501], [-6.361, 3.405, 15.543], [-9.079, 0.32, 15.532], [-13.29, 4.805, 17.312], [-16.09, 1.857, 17.319], [-10.534, 1.859, 17.358], [-2.194, 4.823, 17.362], [-4.945, 1.872, 17.381], [-10.542, 4.798, 17.381], [-13.335, 1.863, 17.373], [-4.974, 4.84, 17.414], [-16.079, 4.826, 17.388], [-7.729, 1.876, 17.449], [-7.76, 4.823, 17.457], [-2.17, 1.877, 17.451], [-14.697, 0.388, 19.236], [-11.937, 3.33, 19.252], [-3.561, 0.395, 19.28], [-0.768, 3.356, 19.254], [-9.161, 0.4, 19.278], [-6.348, 3.341, 19.286], [-0.77, 0.382, 19.26], [-14.698, 3.335, 19.237], [-6.349, 0.407, 19.289], [-3.564, 3.352, 19.279], [-11.935, 0.388, 19.246], [-9.159, 3.332, 19.283], [-16.078, 4.821, 21.156], [-13.32, 1.863, 21.156], [-4.958, 4.827, 21.151], [-2.158, 1.874, 21.147], [-10.557, 4.822, 21.156], [-7.764, 1.869, 21.157], [-16.077, 1.864, 21.153], [-13.318, 4.813, 21.166], [-4.95, 1.871, 21.151], [-2.154, 4.821, 21.158], [-10.557, 1.861, 21.157], [-7.765, 4.821, 21.158], [-14.696, 0.402, 23.082], [-11.929, 3.328, 23.064], [-3.568, 0.406, 23.019], [-0.772, 3.35, 23.05], [-9.162, 0.397, 23.039], [-6.35, 3.34, 23.021], [-0.774, 0.394, 23.048], [-14.698, 3.33, 23.083], [-6.351, 0.403, 23.021], [-3.57, 3.341, 23.021], [-11.926, 0.398, 23.069], [-9.16, 3.334, 23.036]]}, "structure_relaxed_in_r2scan": {"lattice_angstrom": [[0.0, 5.905, 0.0], [-16.703, 0.0, 0.0], [-8.165, -0.032, 40.258]], "species": ["Hf", "Hf", "Rh", "Hf", "Hf", "Rh", "Hf", "Rh", "Rh", "Hf", "Rh", "Rh", "Rh", "Rh", "Rh", "Rh", "Rh", "Rh", "Rh", "Rh", "Rh", "Rh", "Rh", "Rh", "Ga", "Ga", "Ga", "Ga", "Ga", "Sb", "Sb", "Hf", "Sb", "Sb", "As", "As", "As", "As", "Ga", "Ga", "Ga", "Ga", "Ga", "Ga", "Ga", "Ga", "Sb", "Sb", "Sb", "Sb", "As", "Ga", "As", "Ga", "As", "Ga", "As", "Ga", "Ga", "Sb", "Ga", "Sb", "Ga", "Sb", "Ga", "Sb", "As", "Ga", "As", "Ga", "As", "Ga", "As", "Ga", "Ga", "Sb", "Ga", "Sb", "Ga", "Sb", "Ga", "Sb", "As", "Ga", "As", "Ga", "As", "Ga", "As", "Ga", "Ga", "Sb", "Ga", "Sb", "Ga", "Sb", "Ga", "Sb", "As", "As", "As", "As", "Ga", "Ga", "Ga", "Ga", "Ga", "Ga", "Ga", "Sb", "Sb", "Ga", "Sb", "Sb", "Ga", "Ga", "Ga", "As", "As", "As", "As", "Ga", "Sb", "Hf", "Sb", "Sb", "Sb", "Ga", "Ga", "Ga", "Ga", "Ga", "Rh", "Rh", "Rh", "Rh", "Rh", "Rh", "Rh", "Rh", "Rh", "Rh", "Rh", "Rh", "Rh", "Rh", "Rh", "Rh", "Rh", "Hf", "Hf", "Hf", "Hf", "Hf", "Rh", "Hf", "Rh", "Rh", "Rh", "Rh", "Rh", "Rh", "Rh", "Rh", "Rh", "Rh", "Rh", "Rh", "Hf", "Hf", "Hf", "Hf", "Hf", "Hf", "Rh", "Rh", "Rh", "Rh", "Rh", "Rh", "Rh", "Rh", "Rh", "Rh", "Rh", "Rh", "Rh", "Rh", "Rh", "Rh", "Rh", "Rh"], "cartesian_positions_angstrom": [[-10.709, 1.904, -15.43], [-16.276, 1.904, -15.432], [-16.286, 4.866, -15.416], [-7.906, 4.874, -15.413], [-5.133, 1.901, -15.375], [-10.747, 4.864, -15.379], [-13.505, 4.87, -15.394], [-13.485, 1.903, -15.361], [-2.365, 1.9, -15.32], [-2.36, 4.844, -15.326], [-5.116, 4.861, -15.309], [-7.942, 1.897, -15.282], [-14.897, 3.414, -13.54], [-0.915, 6.27, -13.485], [-14.903, 0.408, -13.517], [-9.413, 3.529, -13.461], [-0.915, 3.408, -13.46], [-12.131, 0.51, -13.459], [-9.428, 6.204, -13.426], [-12.13, 3.336, -13.454], [-6.499, 3.45, -13.385], [-6.5, 6.252, -13.35], [-3.685, 0.464, -13.283], [-3.693, 3.299, -13.251], [-8.016, 1.914, -12.393], [-13.293, 4.885, -11.984], [-16.145, 4.864, -11.994], [-8.066, 4.881, -11.86], [-5.094, 4.848, -11.915], [-10.704, 1.918, -11.776], [-13.873, 1.913, -11.751], [-2.235, 4.82, -11.644], [-1.955, 1.856, -11.681], [-5.25, 1.869, -11.607], [-12.577, 4.561, -9.442], [-16.66, 4.414, -9.451], [-8.29, 4.35, -9.418], [-4.141, 4.579, -9.383], [-10.506, 3.121, -9.402], [-14.5, 3.028, -9.339], [-6.129, 3.045, -9.306], [-2.085, 3.077, -9.254], [-8.372, 5.766, -7.345], [-16.671, 5.76, -7.334], [-12.526, 5.797, -7.301], [-4.181, 5.835, -7.25], [-10.447, 1.478, -7.347], [-14.612, 1.446, -7.293], [-2.062, 1.436, -7.28], [-6.279, 1.438, -7.28], [-12.527, 4.429, -5.22], [-14.615, 3.055, -5.22], [-8.351, 4.429, -5.22], [-10.439, 3.055, -5.22], [-4.176, 4.429, -5.22], [-6.264, 3.055, -5.22], [-16.703, 4.429, -5.22], [-2.088, 3.055, -5.22], [-12.527, 5.803, -3.132], [-14.615, 1.476, -3.132], [-8.351, 5.803, -3.132], [-10.439, 1.476, -3.132], [-4.176, 5.803, -3.132], [-6.264, 1.476, -3.132], [-16.703, 5.803, -3.132], [-2.088, 1.476, -3.132], [-12.527, 4.429, -1.044], [-14.615, 3.055, -1.044], [-8.351, 4.429, -1.044], [-10.439, 3.055, -1.044], [-4.176, 4.429, -1.044], [-6.264, 3.055, -1.044], [-16.703, 4.429, -1.044], [-2.088, 3.055, -1.044], [-12.527, 5.803, 1.044], [-14.615, 1.476, 1.044], [-8.351, 5.803, 1.044], [-10.439, 1.476, 1.044], [-4.176, 5.803, 1.044], [-6.264, 1.476, 1.044], [-16.703, 5.803, 1.044], [-2.088, 1.476, 1.044], [-12.527, 4.429, 3.132], [-14.615, 3.055, 3.132], [-8.351, 4.429, 3.132], [-10.439, 3.055, 3.132], [-4.176, 4.429, 3.132], [-6.264, 3.055, 3.132], [-16.703, 4.429, 3.132], [-2.088, 3.055, 3.132], [-12.527, 5.803, 5.22], [-14.615, 1.476, 5.22], [-8.351, 5.803, 5.22], [-10.439, 1.476, 5.22], [-4.176, 5.803, 5.22], [-6.264, 1.476, 5.22], [-16.703, 5.803, 5.22], [-2.088, 1.476, 5.22], [-0.022, 4.401, 7.273], [-4.174, 4.426, 7.292], [-8.358, 4.427, 7.298], [-12.531, 4.449, 7.336], [-6.271, 3.072, 7.295], [-10.447, 3.071, 7.297], [-2.103, 3.032, 7.322], [-14.613, 3.059, 7.327], [-16.696, 5.787, 9.32], [-4.162, 5.832, 9.347], [-8.325, 5.761, 9.405], [-10.42, 1.427, 9.344], [-6.264, 1.444, 9.348], [-12.517, 5.782, 9.479], [-2.078, 1.499, 9.444], [-14.612, 1.447, 9.408], [-10.386, 3.055, 11.32], [-6.145, 3.015, 11.39], [-2.196, 3.226, 11.453], [-0.08, 4.516, 11.45], [-4.268, 4.571, 11.477], [-8.263, 4.392, 11.509], [-12.377, 4.496, 11.565], [-15.567, 2.391, 11.632], [-13.307, 1.829, 13.569], [-10.472, 4.828, 13.684], [-10.148, 1.861, 13.77], [-2.2, 1.919, 13.795], [-5.37, 1.89, 13.774], [-16.265, 4.836, 13.949], [-13.336, 4.789, 13.978], [-7.654, 4.841, 14.031], [-4.79, 4.867, 14.008], [-16.139, 1.821, 13.966], [-11.868, 3.283, 15.344], [-14.695, 0.38, 15.373], [-14.704, 3.306, 15.388], [-11.869, 0.411, 15.366], [-3.582, 0.484, 15.467], [-3.591, 3.337, 15.486], [-0.825, 0.392, 15.482], [-6.369, 0.374, 15.54], [-0.806, 3.365, 15.509], [-9.083, 3.396, 15.532], [-6.365, 3.397, 15.566], [-9.087, 0.347, 15.537], [-13.285, 4.819, 17.313], [-16.092, 1.86, 17.315], [-10.528, 1.869, 17.37], [-2.198, 4.828, 17.334], [-4.94, 1.878, 17.374], [-10.525, 4.817, 17.373], [-13.314, 1.866, 17.385], [-4.97, 4.848, 17.42], [-16.066, 4.834, 17.383], [-7.734, 1.876, 17.46], [-7.745, 4.844, 17.454], [-2.169, 1.872, 17.45], [-14.698, 0.399, 19.227], [-11.932, 3.35, 19.248], [-3.552, 0.39, 19.269], [-0.77, 3.366, 19.234], [-9.154, 0.396, 19.28], [-6.339, 3.347, 19.283], [-0.771, 0.38, 19.244], [-14.697, 3.338, 19.221], [-6.336, 0.419, 19.29], [-3.555, 3.366, 19.265], [-11.93, 0.383, 19.246], [-9.155, 3.349, 19.271], [-16.07, 4.819, 21.142], [-13.314, 1.871, 21.14], [-4.947, 4.828, 21.142], [-2.151, 1.881, 21.13], [-10.548, 4.818, 21.144], [-7.765, 1.882, 21.146], [-16.081, 1.875, 21.128], [-13.314, 4.82, 21.144], [-4.944, 1.881, 21.136], [-2.15, 4.823, 21.138], [-10.555, 1.863, 21.142], [-7.76, 4.828, 21.142], [-14.695, 0.416, 23.055], [-11.924, 3.346, 23.04], [-3.558, 0.406, 23.005], [-0.772, 3.345, 23.036], [-9.157, 0.393, 23.015], [-6.343, 3.346, 23.001], [-0.771, 0.402, 23.026], [-14.696, 3.326, 23.061], [-6.342, 0.412, 22.996], [-3.56, 3.346, 23.011], [-11.923, 0.388, 23.041], [-9.157, 3.347, 23.022]]}}], "notes_on_the_results": {"notes": ["at electron barriers under 0.19 eV the Fermi level is inside r²SCAN's own conduction band, whose electrons may hold the barrier up", "at hole barriers under −0.03 eV the Fermi level is inside r²SCAN's own valence band, whose holes may hold the barrier up", "in 1 of its 3 cells the two crystals have mixed, so the interface isn't abrupt: the barrier there is that of the mixed layer found, and not of the contact's own crystal and face, and the interface energy includes the heat of that reaction, as far as this thin cell and short search let it go", "the search could add or remove atoms at the chemical potentials given, as if from a reservoir, and the interface energy includes what that gained; had the two crystals been their only source, with pure elements left over or the alloy's proportions shifted, the same cells would give 0.47 J/m², or less if those elements reacted in turn"]}, "run_times": ["structure search with the learned potential PET-MAD, 5 runs (89 to 204 atoms): 541 to 1,423 s each on 16 vCPUs (AMD EPYC).", "r²SCAN relaxation in our DFT code, 3 runs (192 to 204 atoms): 167 to 426 s each on 60 vCPUs (AMD EPYC, Intel Xeon).", "r²SCAN single point in our DFT code (204 atoms): 600 s on 60 vCPUs (AMD EPYC).", "r²SCAN single point in our DFT code, 2 runs (192 to 195 atoms): 195 to 261 s each on 60 vCPUs (AMD EPYC)."]}